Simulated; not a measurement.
{"material": "GaN with Mg on 16.7% of the cation sites and Si on 16.7% of the cation sites, as a (0001) film at -2% biaxial strain", "wanted": "its permittivity, stiffness and piezoelectric constants", "series": ["GaN with 8 Mg on cation sites and 8 X on cation sites, in a cell of 48 formula units, as a film at -2% strain: the element X changes", "GaN with n Mg on cation sites and n Si on cation sites, in a cell of 48 formula units, as a film at -2% strain: the number n changes", "GaN with 8 Mg on cation sites and 8 Si on cation sites, in a cell of 48 formula units, as a film: the strain changes", "GaN with 8 X on cation sites and 8 Si on cation sites, in a cell of 48 formula units, as a film at -2% strain: the element X changes"], "method": "Plane-wave PAW DFT in our DFT code, at 0 K, in a neutral periodic cell of 48 formula units, Ga32Mg8Si8N48, with a smooth cutoff centred at 570 eV (510 in HSE06). Structures were searched with the learned potential PET-MAD, and relaxed on the forces of r²SCAN+rVV10. The cations are in one fixed quasi-random arrangement. The film is a bulk cell with no surfaces, whose plane is held at this strain from the same composition's stress-free wurtzite phase (positive is tensile). Its height is free. Values in r²SCAN, PBEsol and LDA are each relaxed again in that functional, on its own lattice. Gaps are between the last filled and the first empty level on four k-points that include Γ, after a search for lower electronic states, and HSE06's are on the r²SCAN+rVV10 structures. Optical permittivities and Born charges are by perturbation theory, on k-points that our DFT code refines. The ions' harmonic response, the stiffness and the Berry phases are by finite differences on a shifted 2×2×2 k-mesh.", "definitions": "Permittivities are relative and at fixed strain, stiffnesses are at fixed field, and piezoelectric constants are the proper ones. All are those of one domain, with no part from moving walls, hopping defects or a change of phase. Axis 3 is c, from a cation to the anion that it bonds along c, and the tensors are averaged about it. d33f = e33/C33 and e31f = e31 − e33·C13/C33 are a clamped film's, kt² = e33²/(e33² + ε₀·ε33·C33), and the sound speed is the longitudinal one at open circuit. Stiffnesses are the slopes of the stress in the strained state, and C13 is that of σ3. The effective polar frequency is that at which one vibration with all the Born charges' strength would give the ions' part of the permittivity. The shifts are means along axis 3, for a field or a strain along it, and linearity is tested only there. Coordinations are Hoppe's effective ones.", "known_errors": ["Mean errors of r²SCAN+rVV10 against measurements at room temperature, with marks that were set beforehand: undoped wurtzites' stiffness, 5% on 15 values (mark 10%); undoped wurtzites' piezoelectric constants, 17% on 6 values (mark 20%); undoped wurtzites' static permittivity, 8% on 5 values (mark 15%); d33 in wurtzite alloys other than AlScN, 57% on 4 values (mark 30%), which misses; their gain in d33, 37% on 6 changes with doping (mark 50%); wurtzites' optical permittivity, 12% on 11 values (mark 10%) and 37% on 5 changes with doping (mark 50%), which misses.", "For GaN alone, the sizes were off by these amounts: static permittivity +0 to +1% (2 values); stiffness −2 to +5% (5 values); optical permittivity +1% (1 value).", "Most alloys' measured values are films' or resonators', and laboratories differ by up to about half, so that error may not all be the method's. Strained films, GaN's piezoelectric constants and hosts other than AlN, GaN and ZnO weren't checked against measurements.", "Against denser k-meshes, in three alloys, the semilocal permittivities, stiffnesses and e33 moved by 0.2% at most, and the shears' e by under 2%.", "In 8 polar cells VASP, along our DFT code's patterns of shifts, differed on average by 12.6% in the ions' part of ε33, 1.2% in e33 and 0.3% in C33.", "In 12 nitride alloys, the standard deviation between two or three quasi-random arrangements was 0 to 8% in e33, 1 to 12% in d33f and 0 to 5% in ε33."], "phases": {"wurtzite": {"static_permittivity_33": {"r²SCAN+rVV10": 10.24, "r²SCAN": 10.34, "PBEsol": 10.89, "LDA": 10.46}, "static_permittivity_11": {"r²SCAN+rVV10": 8.95, "r²SCAN": 8.99, "PBEsol": 9.52, "LDA": 9.2}, "optical_permittivity_33": {"r²SCAN+rVV10": 5.21, "r²SCAN": 5.19, "PBEsol": 5.67, "LDA": 5.52}, "optical_permittivity_11": {"r²SCAN+rVV10": 4.92, "r²SCAN": 4.91, "PBEsol": 5.35, "LDA": 5.2}, "e33_C_per_m2": {"r²SCAN+rVV10": 0.64, "r²SCAN": 0.57, "PBEsol": 0.63, "LDA": 0.7}, "e31_C_per_m2": {"r²SCAN+rVV10": -0.63, "r²SCAN": -0.61, "PBEsol": -0.63, "LDA": -0.66}, "e15_C_per_m2": {"r²SCAN+rVV10": -0.43, "r²SCAN": -0.41, "PBEsol": -0.43, "LDA": -0.45}, "d33f_pm_per_V": {"r²SCAN+rVV10": 1.58, "r²SCAN": 1.43, "PBEsol": 1.65, "LDA": 1.73}, "e31f_C_per_m2": {"r²SCAN+rVV10": -0.8, "r²SCAN": -0.75, "PBEsol": -0.8, "LDA": -0.85}, "thickness_coupling_kt2_percent": {"r²SCAN+rVV10": 1.1, "r²SCAN": 0.9, "PBEsol": 1.1, "LDA": 1.3}, "C33_GPa": {"r²SCAN+rVV10": 404, "r²SCAN": 398, "PBEsol": 380, "LDA": 406}, "C11_GPa": {"r²SCAN+rVV10": 379, "r²SCAN": 376, "PBEsol": 355, "LDA": 376}, "C12_GPa": {"r²SCAN+rVV10": 160, "r²SCAN": 156, "PBEsol": 151, "LDA": 162}, "C13_GPa": {"r²SCAN+rVV10": 106, "r²SCAN": 102, "PBEsol": 101, "LDA": 109}, "C44_GPa": {"r²SCAN+rVV10": 89, "r²SCAN": 90, "PBEsol": 83, "LDA": 87}, "sound_speed_along_c_km_per_s": {"r²SCAN+rVV10": 8.75, "r²SCAN": 8.71, "PBEsol": 8.52, "LDA": 8.7}, "gap_eV": {"r²SCAN+rVV10": 2.19, "r²SCAN": 2.19, "PBEsol": 1.68, "LDA": 1.9, "HSE06": 3.1}, "lattice_constants_A": {"r²SCAN+rVV10": [3.102, 5.18], "r²SCAN": [3.108, 5.189], "PBEsol": [3.108, 5.194], "LDA": [3.08, 5.15]}, "what_explains_them_in_r²SCAN+rVV10": {"c_over_a": 1.67, "mean_u": 0.3728, "least_and_most_buckling_of_a_column_A": [0.56, 0.8], "volume_per_cation_site_A3": 21.58, "density_g_per_cm3": 5.327, "by_element": {"Ga": {"coordination": 3.9, "bond_A": 1.92, "bader_charge_e": 1.67, "born_charge_11_33_e": [2.6, 2.75], "shift_against_N_pm_per_MV_per_cm": 0.24, "shift_against_N_pm_per_percent_of_strain": 0.69}, "Mg": {"coordination": 3.9, "bond_A": 2.008, "bader_charge_e": 1.69, "born_charge_11_33_e": [1.86, 1.97], "shift_against_N_pm_per_MV_per_cm": 0.21, "shift_against_N_pm_per_percent_of_strain": 1.19}, "Si": {"coordination": 3.9, "bond_A": 1.759, "bader_charge_e": 3.15, "born_charge_11_33_e": [3.14, 3.26], "shift_against_N_pm_per_MV_per_cm": 0.16, "shift_against_N_pm_per_percent_of_strain": 0.4}, "N": {"coordination": 3.7, "bond_A": 1.888, "bader_charge_e": -1.92, "born_charge_11_33_e": [-2.57, -2.71]}}, "mean_stress_in_the_plane_GPa": -9.1, "effective_polar_frequency_11_33_per_cm": [596, 561], "ions'_part_of_the_permittivity_33": {"linear": 5.03, "between fields of ±1 MV/cm": 5.03}, "with_the_ions_clamped": {"e33_C_per_m2": -0.78, "C33_GPa": 498}, "ions'_part_of_e33_C_per_m2": {"linear": 1.42, "between strains of ±0.5%": 1.42}}}}, "changes": {"from": "GaN with Mg on 16.7% of the cation sites and Si on 16.7% of the cation sites, as a (0001) film at 0% biaxial strain", "the wurtzite phase's static permittivity along c": {"r²SCAN+rVV10": -0.22, "r²SCAN": -0.22, "PBEsol": -0.25, "LDA": -0.25, "methods_agree_on_the_sign": "yes"}, "the wurtzite phase's e33, in C/m²": {"r²SCAN+rVV10": -0.28, "r²SCAN": -0.28, "PBEsol": -0.27, "LDA": -0.27, "methods_agree_on_the_sign": "yes"}, "the wurtzite phase's d33 with its plane clamped, in pm/V": {"r²SCAN+rVV10": -0.97, "r²SCAN": -0.96, "PBEsol": -1.02, "LDA": -0.96, "methods_agree_on_the_sign": "yes"}, "the wurtzite phase's thickness coupling kt², in %": {"r²SCAN+rVV10": -1.4, "r²SCAN": -1.2, "PBEsol": -1.3, "LDA": -1.4, "methods_agree_on_the_sign": "yes"}, "the wurtzite phase's C33, in GPa": {"r²SCAN+rVV10": 44, "r²SCAN": 42, "PBEsol": 41, "LDA": 44, "methods_agree_on_the_sign": "yes"}}, "r²SCAN+rVV10_structure_of_the_wurtzite_phase": {"cell_A": [[9.305, 0.0, 0.0], [0.0, 10.744, 0.0], [0.0, 0.0, 10.36]], "fractional_positions": {"Ga": "0.9982 0.9930 0.9991; 0.1707 0.2486 0.0020; 0.0025 0.1652 0.2504; 0.0035 0.9970 0.5024; 0.1719 0.2507 0.5032; 0.0029 0.1657 0.7498; 0.1690 0.4176 0.7441; 0.9956 0.6661 0.2478; 0.1691 0.9161 0.2502; 0.0038 0.5002 0.5020; 0.0018 0.6673 0.7481; 0.1678 0.9116 0.7486; 0.3322 0.1637 0.2472; 0.4965 0.4184 0.2521; 0.4960 0.2502 0.5042; 0.3309 0.5016 0.0040; 0.4995 0.7491 0.9952; 0.5027 0.9197 0.2524; 0.5030 0.7530 0.5001; 0.5002 0.9143 0.7519; 0.8362 0.2511 0.9993; 0.6651 0.1690 0.2496; 0.6642 0.0033 0.5027; 0.8356 0.2482 0.5004; 0.6617 0.1711 0.7498; 0.8346 0.4167 0.7483; 0.6676 0.4984 0.0010; 0.8277 0.9179 0.2543; 0.6664 0.4991 0.5003; 0.8334 0.7526 0.5026; 0.6668 0.6657 0.7494; 0.8331 0.9199 0.7531", "Mg": "0.1649 0.4153 0.2503; 0.3330 0.9984 0.9931; 0.3334 0.9991 0.5039; 0.3372 0.1661 0.7528; 0.4992 0.4193 0.7486; 0.3329 0.6705 0.7450; 0.6645 0.0049 0.9960; 0.8290 0.7512 0.9986", "Si": "0.0014 0.5000 0.9995; 0.1699 0.7428 0.9985; 0.1611 0.7487 0.4960; 0.4983 0.2557 0.0008; 0.3350 0.6629 0.2486; 0.3272 0.4989 0.5011; 0.8348 0.4192 0.2468; 0.6677 0.6646 0.2551", "N": "0.9982 0.9949 0.1882; 0.1653 0.2447 0.1844; 0.0033 0.1656 0.4363; 0.1761 0.4245 0.4435; 0.0027 0.9994 0.6866; 0.1618 0.2537 0.6869; 0.0031 0.1647 0.9385; 0.1547 0.4232 0.9436; 0.9811 0.4983 0.1737; 0.1789 0.7382 0.1784; 0.0091 0.6691 0.4352; 0.1614 0.8959 0.4346; 0.9994 0.5015 0.6864; 0.1579 0.7485 0.6621; 0.0181 0.6549 0.9482; 0.1582 0.8905 0.9406; 0.3342 0.9946 0.1904; 0.5013 0.2563 0.1758; 0.3341 0.1731 0.4301; 0.4855 0.4297 0.4382; 0.3312 0.9916 0.6963; 0.5051 0.2513 0.6809; 0.3481 0.1825 0.9488; 0.4975 0.4117 0.9531; 0.3374 0.5144 0.1916; 0.5014 0.7322 0.2015; 0.3174 0.6613 0.4269; 0.5070 0.9127 0.4339; 0.3278 0.5021 0.6650; 0.5091 0.7493 0.6788; 0.3213 0.6681 0.9450; 0.5020 0.9073 0.9343; 0.6676 0.0039 0.1910; 0.8329 0.2667 0.1903; 0.6665 0.1733 0.4338; 0.8386 0.4195 0.4178; 0.6679 0.0033 0.6879; 0.8355 0.2507 0.6869; 0.6561 0.1896 0.9416; 0.8483 0.4256 0.9408; 0.6782 0.5053 0.1997; 0.8170 0.7431 0.1994; 0.6686 0.6637 0.4239; 0.8338 0.9180 0.4400; 0.6769 0.5024 0.6806; 0.8356 0.7502 0.6881; 0.6586 0.6572 0.9350; 0.8369 0.9201 0.9325"}}, "run_times": ["one phase's search with PET-MAD, and its r²SCAN+rVV10 relaxations in our DFT code, 2 runs (96 atoms): 163 to 224 s each on 8 vCPUs (AMD EPYC).", "one phase's r²SCAN+rVV10 relaxations in our DFT code as a clamped film, with starts and steps from PET-MAD (96 atoms): 97 s on 8 vCPUs (AMD EPYC).", "r²SCAN+rVV10 relaxations and responses to fields and strains, for 1 phase, in our DFT code (96 atoms): 4,586 s on 16 vCPUs (AMD EPYC).", "the phases relaxed again in r²SCAN, in our DFT code, with steps from PET-MAD (96 atoms): 87 s on 8 vCPUs (Intel Xeon).", "r²SCAN relaxations and responses to fields and strains, for 1 phase, in our DFT code (96 atoms): 8,593 s on 16 vCPUs (Intel Xeon).", "the phases relaxed again in PBEsol, in our DFT code, with steps from PET-MAD (96 atoms): 105 s on 8 vCPUs (Intel Xeon).", "PBEsol relaxations and responses to fields and strains, for 1 phase, in our DFT code (96 atoms): 2,622 s on 16 vCPUs (AMD EPYC).", "the phases relaxed again in LDA, in our DFT code, with steps from PET-MAD (96 atoms): 59 s on 8 vCPUs (Intel Xeon).", "LDA relaxations and responses to fields and strains, for 1 phase, in our DFT code (96 atoms): 2,363 s on 16 vCPUs (AMD EPYC).", "HSE06 single points in our DFT code, with a search for lower electronic states (96 atoms): 12 s on one H100."]}